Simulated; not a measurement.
{"film": "ZrAl3", "face": "D0₂₃-ZrAl₃(110)", "precursor": "ZrCpCl3", "co_reactants": ["AlI3", "H2"], "abbreviations": {"CpH": "cyclopentadiene, C5H6", "Cp": "cyclopentadienyl, C5H5"}, "about": "A calculated cycle of thermal atomic layer deposition (ALD), in growth on one face of the film itself, so it says nothing of nucleation on another material. Its values are calculated, and use a measurement only where they say so. The precursor and the process may never have been tried, and volatility wasn't calculated. * marks an adsorbed species, (g) a gas and (s) a solid. Formulas show which atoms are joined, and no multiple bonds.", "caveat": "In rev-vdW-DF2's tests of this slab with Cl, CO and an adatom, a finer k-mesh than the energies' moved an energy of adsorption by up to 0.03 eV (1.9%), a wider cell (where the site was the same) by 0.01 eV (0.7%), and more held layers by 0.05 eV (3.6%), where the percentages are of those energies' mean size. The film is taken to be this form of the crystal, though it may grow in another, or be amorphous.", "series": ["Thermal ALD on D0₂₃-ZrAl₃(110) with AlI3 and then H2, in which the metal's precursor changes", "Thermal ALD on D0₂₃-ZrAl₃(110) from ZrCpCl3, in which the co-reactant changes", "Thermal ALD from ZrCpCl3 and AlI3 and then H2, in which the film or its face changes"], "conditions": "ZrCpCl3 at 10 Pa for 2 s, then AlI3 at 100 Pa for 10 s, then H2 at 100 Pa for 10 s, each followed by 5 s in vacuum. Single AlI3 units are in equilibrium with larger molecules, which are taken to land as such units with no barrier.", "method": {"slab": "The slab was cut from the crystal at rev-vdW-DF2's lattice (a = 4.007, c = 17.296 Å), and is 8.6 Å thick, with its lowest 57% of atoms held and Al outermost. In rev-vdW-DF2 it had the lowest surface energy of 26 endings of 5 low-index faces that aren't polar, each in its smallest cell, at chemical potentials midway between those of the film's equilibria with its two neighbouring solids.", "dft": "Plane-wave PAW DFT in our DFT code. Each adsorbed fragment and each step was calculated alone on a slab about 11 to 14 Å wide. Learned potentials proposed poses and paths, and rev-vdW-DF2 gave the structures and the adsorbates' harmonic vibrations. r²SCAN+rVV10, optB88-vdW and RPBE are single points on those. optB88-vdW is close kin to rev-vdW-DF2, so their agreement shows little. RPBE has no dispersion, and can leave a molecule unbound on those structures, which acts as a false barrier to its landing, so its kinetics means little for bulky precursors.", "network": "The steps were listed by rule: the loss of each ligand, the scissions of small fragments, chosen transfers of H and of ligands, and the ways to volatile products. A step outside that list may be faster. A metal complex or silane that any of our cycles doses is taken only in the pose in which it lands, even where a step makes it on the face. Some have a form that is lower by 0.2 to about 2 eV, so such a step can be far too slow. A larger ligand breaks down only by the one or two routes that a rough search with the learned potential PET-MAD found easiest, and takes H in one order. That choice matters: for one Ru precursor, adding other cycles' carbon fragments cut the growth 7 to 600 times, and the precursor's own deposition thousands of times. The co-reactant by itself runs on all this cycle's steps, which depend on the precursor's ligands, so its own deposit, and whether growth counts as self-limited, can differ greatly between cycles on one face.", "rates": "Harmonic transition-state theory, on the adsorbates' own modes less a saddle's lowest, with those under 50 cm⁻¹ raised to that, and ideal gases with their full entropy. There's no tunnelling, and equivalent paths count once. Diffusion and a molecule's landing in its adsorbed state are assumed to have no barrier. An atom joins or leaves a solid, with no barrier, as a bare adatom. On a flat face a lone one usually lies well above the solid, so the last ligand may leave more easily at a real step or island. A metal atom can also do so with one of the face's O, as at a kink, and in a further run with one halogen. Either can give etching, which may or may not be real. Where DFT's layers of a compound film's own elements, or of Al or Zn, gather into islands, atoms also pass straight between those and the solids, which can speed etching as well as growth, though a step's values are a lone adatom's. Other atoms first have to leave theirs.", "simulation": "Our own mean-field rate equations, with 15 sites a nm² and nothing fitted to measurements, ran from the clean face for up to 100 cycles. Residues can go on building up for thousands, so even a growth that isn't marked as still changing may later fall, or stop. By-products never return, one with a metal, Si or B but no C or H leaves no faster than its vapour pressure in that functional allows (where it isn't also a reactant, and the calculated solids and 100 Pa of O2 can make it up; RPBE's is often many powers of ten above the others', and can give false etching), and the face keeps its structure. In a cycle, residues stay on top and block the face, and a solid that their chemical potentials favour is only noted. The precursor was also run by itself, on the steps that all its cycles on this face share, and once more with its metal's carbides, nitrides, oxides and phosphides free to grow and one atomic layer of the film within reach. Any carbon of its own can also become graphite, with no barrier, in a third such run, and in no other. In those three its own O, and its N except on a nitride, are crowded as its other fragments are. No other solid has a surface of its own, so the model can miss the growth of an oxide that ends a real window. The cycles ended sooner only where they repeated exactly, or were very slow to integrate. Any others are marked as still changing if their deposit varied by over 5% plus 0.005 atoms a nm² in the last 30, unless they swing. A swing's mean can depend on the time steps. The metal and each calculated compound of the film's two elements can grow, with no barrier to nucleation or to mixing, though a bare metal atom reaches a compound only through its pure solid, and one atomic layer of the earlier film can react in each cycle, or in the whole of a reactant's run by itself. Many windows rest on that depth. Bare foreign adatoms that are under 1e-20 a site name no solid, unless the face also holds islands of them, or bare carbon chains.", "crowding": "A fragment's binding weakens as in DFT's layers of it, or of one with the same two or more atoms other than H, and steeply beyond the densest, which a small cell can make too sharp for a large ligand. Any other, and NH3, is raised by the layer's spreading pressure times its van der Waals footprint, and if it's volatile by at most its binding. Any attraction in DFT's layers is left out, unless single atoms gather into islands. A gas with a calculated vapour pressure counts as volatile above 1e-4 Pa, a sharp switch that can itself start or stop the growth. Only this cycle's own layers lend their curves, so another cycle on this face may crowd the same fragment differently. A molecule that may lie on top of the layer takes almost no room, so one that evaporates slowly can pile up past a layer. A metal complex's saddle is raised as its reactants are, and any other by the mean of its two sides. There are no hydrogen bonds between unlike species, so NH3 and H2O are hindered too much. In 5678 of our rev-vdW-DF2 calculations of a fragment or a saddle in a layer of another, made after this rule was chosen, the mean rise was 0.52 eV, and 0.80 eV by this rule, whose mean error was 0.50 eV (77% of the rises' mean size). 40% of those layers were of O, CO, Cl or F, and 75% on pure metals. A full layer can jam, since a step's products need their whole size in it, which can give a false lack of growth. Growth can be very sensitive to those sizes: making one residue 7% smaller cut one cycle's a hundredfold, and giving fragments that differ only in H their own sizes, in place of one, moved some onsets by over 200 K, in several functionals alike. The model also assumes that H crowds only H, that bare metal atoms crowd only each other, that a co-reactant's own O, N, halogen, Si, B, Al or Zn species crowd only each other (but for O beside a halide or oxide precursor), and that all the rest crowd each other. In DFT's layers those groups do crowd each other. The assumption stands in for a real layer's defects and for reactions on top of it, so the groups' amounts can add up to more than a real face holds. One further run has a single group. Where a layer was calculated in two cells, and its lone fragment binds more strongly in the wider one than in the narrower, that gain is left out, as is any smaller repulsion."}, "checks_against_measurements": ["This model missed our pass mark against published processes (70% of each outcome right, and temperatures within 50 K, better than guessing their median and 75% in order). So did an earlier version, whose cases guided its changes. It ran at its own doses, on flat faces, and is fitted to no case, but wasn't built blind to any. Growth counted, self-limited or not, at any temperature that the paper tried, unless one foreign solid stayed favoured. The figures are rev-vdW-DF2's. Its new cases are too few for a pass. Of 6 processes that grew the metal, it grew it in 3, but all of those are just old cases with one more dose. In 6 that grew an oxide or a nitride, it grew no metal, but nothing else either. For 7 precursors, its temperatures of decomposition were a mean 219 K from the published ones (42% of the absolute temperature; +162 K with its sign), or 120 K (23%; +40 K) if their carbon can become graphite, against 85 K for guessing their median. Many of the published ones are only upper bounds, and one is disputed. On the old cases, which are no test of the changes, it grew the metal in 19 of the 24 that did (RPBE in 4, and rev-vdW-DF2 in 2 if every adsorbate crowds every other), and wrongly in 3 of the 11 that didn't. It was off by 78 K (16%; +58 K) in 18 lowest reported temperatures of growth, against 47 K for guessing, and by 267 K (50%; +255 K) in 8 of decomposition, or 126 K (24%; +37 K) with graphite, against 86 K. Temperatures outside 50 to 650 °C count as those ends, and without graphite 9 of the 15 precursors didn't decompose below 650 °C. Most of the processes that grew the metal burn the ligands of Ru, Rh or Ir, and none confirms the model's growth from a chloride, or of a silicide or an aluminide.", "The model also missed our pass mark on published processes for Co, Cu, Ni, Pt, W and four nitrides, with no silicide or aluminide among them. They were listed beforehand, but the model was then changed after runs on closely related cycles, and a few weren't calculated. In rev-vdW-DF2 it grew the metal in 13 of 15 that did (7 if every adsorbate crowds every other, and 4 in RPBE), though two of those were only a Cu precursor's own decomposition. The count stayed at 13 until more of nitrogen's steps were added, which made it 14, but that came after these results had been seen, so the gain is no test. It grew the metal in just 2 of 12 more that had been set aside as poorer tests. It grew a conducting nitride in 2 of 10 that did, and only from 450 °C. Of 28 that gave an oxide, another nitride or nothing, it wrongly grew the conductor in 11 (4 with that crowding), and nothing in 14. With O₂ or O₃ as the only co-reactant, all 12 processes of Co, Cu, Ni and W really gave oxides, but it gave the metal in 7. It was off by a mean 122 K (23% of the absolute temperature; +89 K with its sign) in 11 lowest reported temperatures of growth, most of all on the nitrides, against 79 K for guessing their median. In 11 temperatures of decomposition, many only bounds and none on Cu or Ni, it was off by 264 K (51%; +264 K), or 135 K (26%; +84 K) with graphite, against 66 K. Those figures count as 650 °C the 2 that didn't grow below that, and the 7 that didn't decompose (1 with graphite).", "Against the tabulated enthalpies of 26 whole reactions of 12 precursors (halides, carbonyls and RuO₄), for each molecule of precursor, the mean absolute error was 1.57 eV (47% of the mean size) in rev-vdW-DF2, 1.59 (47%) in r²SCAN+rVV10, 1.94 (57%) in optB88-vdW and 1.76 (52%) in RPBE. Every one was too far uphill in every method, so the methods' spread doesn't show this error. VASP repeated three of them in all but RPBE, and was a further 0.05 to 0.36 eV uphill (2% to 13% of the error). In rev-vdW-DF2, 93 differences between them of over 0.3 eV (5.1 on average) were 15% off, and 95% had the right sign. So rev-vdW-DF2 missed our pass mark (0.5 eV and 15%). For 3 that burn two precursors' ligands, the mean absolute error was 5.53 eV (8.9% of the mean size) in rev-vdW-DF2, 4.46 (7.1%) in r²SCAN+rVV10, 5.67 (9.1%) in optB88-vdW and 4.88 (7.8%) in RPBE. So rev-vdW-DF2 missed our pass mark (the same).", "Against 15 barriers of small molecules on Ru, Rh, Ir and NiAl, derived from measurements (three are those of functionals that match molecular beams, one of them RPBE), the mean absolute error was 0.41 eV (46% of the mean size) in rev-vdW-DF2, 0.50 (55%) in r²SCAN+rVV10, 0.35 (39%) in optB88-vdW and 0.16 (18%) in RPBE. On average rev-vdW-DF2 put the 7 from the gas 0.56 eV (77%) too low, the 5 splittings on the surface 0.29 eV (31%) too low and the 3 recombinations 0.28 eV (22%) too high. In rev-vdW-DF2, 29 differences between them of over 0.2 eV (0.87 on average) were 58% off, and 86% had the right sign. So rev-vdW-DF2 missed our pass mark (0.2 eV and 25%, with differences under 50% off and 85% right in sign). RPBE met it. Trends between faces are barely tested. No measured case had a halogen, a precursor or a large ligand, or was on Mo or a silicide.", "Against 9 binding energies of H, O and small molecules on Ru, Rh and Ir, derived from measurements, the mean absolute error was 0.33 eV (29% of the mean size) in rev-vdW-DF2, 0.49 (43%) in r²SCAN+rVV10, 0.33 (29%) in optB88-vdW and 0.29 (25%) in RPBE. In rev-vdW-DF2, all of them were too strong. RPBE's error is mostly that of NH₃ and two alkanes, which it binds too weakly or not at all. In rev-vdW-DF2, 7 differences between them of over 0.2 eV (0.61 on average) were 25% off, and 100% had the right sign. So rev-vdW-DF2 missed our pass mark (0.2 eV and 25%, with differences under 50% off and 85% right in sign). Trends between faces are barely tested. No measured case had a halogen, a precursor or a large ligand, or was on Mo or a compound."], "this_network": {"fragments": 82, "steps": {"with a saddle": 109, "with no saddle on their lowest proposed path": 3, "with an estimated top": 5, "dropped, since a fragment of theirs falls apart by itself": 1, "left out for want of a value": 1}, "layers": 13, "left_out": ["AlI* + H* → Al* + HI*"]}, "how_steps_are_given": "Each functional's list is the reaction energy and the barrier (electronic, in eV), and log10 of the rate constant per second at 200, 300 and 400 °C. All are for the bare face, and count from reactants that lie apart, so crowding changes them. A rate is the constant times each reactant's coverage, and a landing's is for one site at its dose's pressure. The bonds and the prefactor are rev-vdW-DF2's, and the prefactor goes with the electronic barrier at 300 °C. The lists of fastest steps rank only scissions, chosen transfers and desorption, and not additions or most other reverse steps, which may be faster.", "cycle": {"simulation": "rev-vdW-DF2's at 400 °C", "outcome": "etching, with solid C favoured; a dose converts or removes nearly all of the main solid within reach, so the amounts may depend on that assumed depth", "route": "A closed route for one unit of film, which doesn't run at any useful rate. It's pieced together from the commonest steps in any of that simulation's cycles, with a preference for taking up a co-reactant and for ordinary by-products.", "net": {"reaction": "ZrCpCl3(g) + 7/2 [AlI3]2(g) + 15/2 H2(g) → ZrAl3(s) + AlCp(g) + 3 AlClI2(g) + 15 HI(g)", "electronic energy, and free energy at 200, 300 and 400 °C with each gas at 1 bar, in eV": {"rev-vdW-DF2": [18.47, 12.65, 11.58, 10.53], "r²SCAN+rVV10": [19.92, 14.09, 13.02, 11.97], "optB88-vdW": [19.61, 13.79, 12.72, 11.67], "RPBE": [16.83, 11.01, 9.94, 8.89]}, "agreement": "The functionals agree on the sign at 300 °C, where they differ by up to 3.08 eV, or 26% of its mean size."}, "doses": [{"dose": "ZrCpCl3", "sum": "11/3 ZrAl3(s) + ZrCpCl3(g) + 6 I* → 7/3 Zr2Al3(s) + AlCp(g) + 3 AlClI2(g)", "steps": [{"step": "ZrCpCl3(g) → ZrCpCl3*", "rev-vdW-DF2": [-1.64, 0.0, 3.7, 3.7, 3.6], "r²SCAN+rVV10": [-1.73, 0.0, 3.7, 3.7, 3.6], "optB88-vdW": [-1.66, 0.0, 3.7, 3.7, 3.6], "RPBE": [-0.15, 0.0, -0.9, -0.9, -0.9]}, {"step": "ZrCpCl3* → ZrCpCl2* + Cl*", "rev-vdW-DF2": [-0.51, 0.1, 11.6, 11.8, 11.9], "r²SCAN+rVV10": [-0.52, 0.12, 11.4, 11.6, 11.7], "optB88-vdW": [-0.47, 0.11, 11.5, 11.7, 11.9], "RPBE": [-0.65, 0.07, 11.9, 12.1, 12.2], "bonds_at_the_saddle": "Zr–Cl 3.22 Å", "log10_prefactor": 12.7}, {"step": "ZrCpCl2* → ZrCpCl* + Cl*", "rev-vdW-DF2": [-0.2, 0.39, 8.8, 9.5, 10.0], "r²SCAN+rVV10": [-0.21, 0.45, 8.1, 8.9, 9.5], "optB88-vdW": [-0.17, 0.39, 8.7, 9.4, 9.9], "RPBE": [-0.31, 0.36, 9.1, 9.8, 10.2], "bonds_at_the_saddle": "Zr–Cl 3.45 Å", "log10_prefactor": 12.9}, {"step": "ZrCpCl* → ZrCl* + (Cp)*", "note": "Its top is the highest of several saddles.", "rev-vdW-DF2": [1.12, 1.74, -4.5, -1.3, 0.9], "r²SCAN+rVV10": [1.22, 1.88, -6.0, -2.5, -0.1], "optB88-vdW": [1.08, 1.68, -3.8, -0.8, 1.4], "RPBE": [0.94, 1.55, -2.5, 0.3, 2.3], "bonds_at_the_saddle": "Zr–C 4.04 Å", "log10_prefactor": 14.0}, {"step": "ZrCl* → Zr* + Cl*", "rev-vdW-DF2": [0.76, 1.24, -0.8, 1.5, 3.1], "r²SCAN+rVV10": [0.78, 1.34, -1.9, 0.6, 2.3], "optB88-vdW": [0.79, 1.25, -0.9, 1.4, 3.0], "RPBE": [0.86, 1.34, -1.9, 0.6, 2.4], "bonds_at_the_saddle": "Zr–Cl 3.53 Å", "log10_prefactor": 12.4}, {"step": "Zr* → Zr(s)", "reaction_energy_eV": {"rev-vdW-DF2": -0.55, "r²SCAN+rVV10": -0.43, "optB88-vdW": -0.56, "RPBE": -0.34}}, {"step": "2/3 ZrAl3(s) → 1/3 Zr2Al3(s) + Al*", "times": "11/2", "reaction_energy_eV": {"rev-vdW-DF2": 0.47, "r²SCAN+rVV10": 0.51, "optB88-vdW": 0.44, "RPBE": 0.42}}, {"step": "Al* + (Cp)* → Al(Cp)*", "rev-vdW-DF2": [0.04, 0.65, 5.8, 7.0, 7.8], "r²SCAN+rVV10": [-0.01, 0.72, 5.1, 6.4, 7.3], "optB88-vdW": [0.07, 0.67, 5.6, 6.8, 7.7], "RPBE": [-0.08, 0.67, 5.6, 6.8, 7.7], "bonds_at_the_saddle": "Al–C 2.47 Å", "log10_prefactor": 12.7}, {"step": "Al(Cp)* → AlCp(g)", "rev-vdW-DF2": [1.79, 1.79, -2.1, 1.0, 3.2], "r²SCAN+rVV10": [2.12, 2.12, -5.6, -1.9, 0.7], "optB88-vdW": [1.7, 1.7, -1.2, 1.8, 3.8], "RPBE": [1.19, 1.19, 4.3, 6.3, 7.7], "log10_prefactor": 16.7}, {"step": "2/3 Zr(s) + Al* → 1/3 Zr2Al3(s)", "times": "3/2", "reaction_energy_eV": {"rev-vdW-DF2": -0.89, "r²SCAN+rVV10": -1.02, "optB88-vdW": -0.87, "RPBE": -0.86}}, {"step": "Al* + Cl* → AlCl*", "times": "3", "rev-vdW-DF2": [0.34, 0.62, 6.2, 7.3, 8.1], "r²SCAN+rVV10": [0.29, 0.7, 5.2, 6.5, 7.5], "optB88-vdW": [0.33, 0.59, 6.4, 7.5, 8.3], "RPBE": [0.24, 0.61, 6.2, 7.4, 8.2], "bonds_at_the_saddle": "Al–Cl 2.81 Å", "log10_prefactor": 12.7}, {"step": "AlCl* + I* → AlClI*", "times": "3", "rev-vdW-DF2": [-0.04, 0.08, 11.3, 11.5, 11.6], "r²SCAN+rVV10": [0.04, 0.16, 10.4, 10.7, 11.0], "optB88-vdW": [-0.05, 0.08, 11.3, 11.5, 11.6], "RPBE": [0.06, 0.16, 10.5, 10.8, 11.0], "bonds_at_the_saddle": "Al–I 3.03 Å", "log10_prefactor": 12.2}, {"step": "AlClI* + I* → AlClI2*", "times": "3", "rev-vdW-DF2": [0.15, 0.17, 10.1, 10.4, 10.6], "r²SCAN+rVV10": [0.14, 0.18, 10.0, 10.3, 10.6], "optB88-vdW": [0.14, 0.17, 10.1, 10.4, 10.6], "RPBE": [0.26, 0.28, 8.9, 9.4, 9.8], "bonds_at_the_saddle": "Al–I 2.88 Å", "log10_prefactor": 11.9}, {"step": "AlClI2* → AlClI2(g)", "times": "3", "rev-vdW-DF2": [2.53, 2.53, -8.7, -4.2, -1.1], "r²SCAN+rVV10": [2.61, 2.61, -9.6, -5.0, -1.7], "optB88-vdW": [2.47, 2.47, -8.1, -3.7, -0.7], "RPBE": [1.53, 1.53, 1.9, 4.6, 6.4], "log10_prefactor": 18.0}]}, {"dose": "AlI3", "sum": "7/3 Zr2Al3(s) + 7/2 [AlI3]2(g) → 14/3 ZrAl3(s) + 21 I*", "steps": [{"step": "[AlI3]2(g) → 2 AlI3*", "times": "7/2", "rev-vdW-DF2": [-4.11, 0.0, 3.1, 1.4, 0.2], "r²SCAN+rVV10": [-4.07, 0.0, 4.0, 2.5, 1.1], "optB88-vdW": [-3.98, 0.0, 3.4, 1.7, 0.4], "RPBE": [-2.38, 0.0, -0.9, -1.9, -2.6]}, {"step": "AlI3* → AlI2* + I*", "times": "7", "note": "Its lowest proposed path had no saddle. Any further barrier is the height of a pose on that path over the lowest one.", "rev-vdW-DF2": [-0.28, 0.0, 13.0, 13.1, 13.1], "r²SCAN+rVV10": [-0.32, 0.0, 13.0, 13.1, 13.1], "optB88-vdW": [-0.27, 0.0, 13.0, 13.1, 13.1], "RPBE": [-0.39, 0.0, 13.0, 13.1, 13.1], "log10_prefactor": 13.1}, {"step": "AlI2* → AlI* + I*", "times": "7", "rev-vdW-DF2": [0.06, 0.16, 10.7, 11.0, 11.2], "r²SCAN+rVV10": [-0.01, 0.18, 10.6, 10.9, 11.1], "optB88-vdW": [0.06, 0.16, 10.7, 11.0, 11.2], "RPBE": [-0.03, 0.15, 10.9, 11.1, 11.3], "bonds_at_the_saddle": "Al–I 3.10 Å", "log10_prefactor": 12.4}, {"step": "AlI* → Al* + I*", "times": "7", "rev-vdW-DF2": [-0.43, 0.19, 10.5, 10.8, 11.1], "r²SCAN+rVV10": [-0.4, 0.29, 9.3, 9.9, 10.3], "optB88-vdW": [-0.41, 0.19, 10.4, 10.8, 11.0], "RPBE": [-0.36, 0.25, 9.8, 10.2, 10.6], "bonds_at_the_saddle": "Al–I 3.12 Å", "log10_prefactor": 12.5}, {"step": "1/3 Zr2Al3(s) + Al* → 2/3 ZrAl3(s)", "times": "7", "reaction_energy_eV": {"rev-vdW-DF2": -0.47, "r²SCAN+rVV10": -0.51, "optB88-vdW": -0.44, "RPBE": -0.42}}]}, {"dose": "H2", "sum": "15/2 H2(g) + 15 I* → 15 HI(g)", "steps": [{"step": "H2(g) → H2*", "times": "15/2", "rev-vdW-DF2": [-0.06, 0.0, 5.8, 5.7, 5.7], "r²SCAN+rVV10": [-0.05, 0.0, 5.8, 5.7, 5.7], "optB88-vdW": [-0.07, 0.0, 5.8, 5.7, 5.7], "RPBE": [0.01, 0.01, 5.8, 5.7, 5.7]}, {"step": "H2* → 2 H*", "times": "15/2", "note": "Its top is the highest of several saddles.", "rev-vdW-DF2": [-0.5, 0.49, 5.4, 6.1, 6.6], "r²SCAN+rVV10": [-0.6, 0.51, 5.2, 6.0, 6.5], "optB88-vdW": [-0.48, 0.59, 4.4, 5.3, 5.9], "RPBE": [-0.38, 0.65, 3.7, 4.7, 5.4], "bonds_at_the_saddle": "H–H 1.08 Å", "log10_prefactor": 10.4}, {"step": "H* + I* → HI*", "times": "15", "rev-vdW-DF2": [1.87, 1.87, -6.7, -3.2, -0.8], "r²SCAN+rVV10": [2.04, 2.04, -8.5, -4.7, -2.1], "optB88-vdW": [1.9, 1.9, -6.9, -3.4, -1.0], "RPBE": [1.81, 1.82, -6.1, -2.8, -0.4], "bonds_at_the_saddle": "I–H 1.78 Å", "log10_prefactor": 13.3}, {"step": "HI* → HI(g)", "times": "15", "rev-vdW-DF2": [0.38, 0.38, 10.7, 11.4, 11.8], "r²SCAN+rVV10": [0.36, 0.36, 11.0, 11.6, 12.0], "optB88-vdW": [0.41, 0.41, 10.5, 11.2, 11.6], "RPBE": [0.03, 0.03, 13.0, 13.1, 13.1], "log10_prefactor": 14.7}]}]}, "competing_reactions": {"fastest_steps_of_each_reactant_and_ligand": {"ZrCpCl3*": [{"step": "ZrCpCl3* → ZrCpCl2* + Cl*", "values": "as above"}, {"step": "ZrCpCl3* + AlI2* → ZrCpCl2* + AlClI2*", "rev-vdW-DF2": [-0.43, 0.24, 9.7, 10.1, 10.4], "r²SCAN+rVV10": [-0.46, 0.26, 9.4, 9.9, 10.2], "optB88-vdW": [-0.4, 0.23, 9.7, 10.1, 10.5], "RPBE": [-0.48, 0.46, 7.3, 8.1, 8.7], "bonds_at_the_saddle": "Zr–Cl 2.87 Å, Cl–Al 2.65 Å", "log10_prefactor": 12.2}, {"step": "ZrCpCl3* + AlI3* → ZrCpCl2* + AlClI3*", "note": "In DFT further bonds parted beyond its top.", "rev-vdW-DF2": [0.61, 0.61, 6.9, 8.1, 8.9], "r²SCAN+rVV10": [0.58, 0.58, 7.1, 8.3, 8.9], "optB88-vdW": [0.5, 0.5, 7.8, 8.5, 9.0], "RPBE": [0.28, 0.65, 4.9, 6.2, 7.0], "bonds_at_the_saddle": "Zr–Cl 2.68 Å, Cl–Al 3.25 Å", "log10_prefactor": 13.4}, {"step": "ZrCpCl3* → ZrCpCl3(g)", "rev-vdW-DF2": [1.64, 1.64, 1.7, 4.6, 6.6], "r²SCAN+rVV10": [1.73, 1.73, 0.8, 3.8, 5.9], "optB88-vdW": [1.66, 1.66, 1.5, 4.4, 6.4], "RPBE": [0.15, 0.15, 13.0, 13.1, 13.1], "log10_prefactor": 19.0}], "AlI3*": [{"step": "AlI3* → AlI2* + I*", "values": "as above"}, {"step": "ZrCpCl3* + AlI3* → ZrCpCl2* + AlClI3*", "values": "as above"}, {"step": "AlI3* → AlI3(g)", "rev-vdW-DF2": [2.56, 2.56, -9.4, -4.8, -1.6], "r²SCAN+rVV10": [2.6, 2.6, -9.8, -5.2, -2.0], "optB88-vdW": [2.51, 2.51, -8.9, -4.4, -1.3], "RPBE": [1.51, 1.51, 1.8, 4.4, 6.2], "log10_prefactor": 17.7}], "H2*": [{"step": "H2* → H2(g)", "rev-vdW-DF2": [0.06, 0.06, 11.4, 11.4, 11.3], "r²SCAN+rVV10": [0.05, 0.05, 11.5, 11.4, 11.4], "optB88-vdW": [0.07, 0.07, 11.3, 11.3, 11.2], "RPBE": [-0.01, 0.0, 12.1, 11.9, 11.8], "log10_prefactor": 11.9}, {"step": "H2* → 2 H*", "values": "as above"}, {"step": "H2* + Cl* → HCl* + H*", "note": "Its top is the highest of several saddles.", "rev-vdW-DF2": [1.34, 1.49, -5.1, -2.6, -0.8], "r²SCAN+rVV10": [1.38, 1.57, -6.0, -3.3, -1.4], "optB88-vdW": [1.39, 1.57, -6.0, -3.3, -1.4], "RPBE": [1.29, 1.59, -6.3, -3.5, -1.6], "bonds_at_the_saddle": "H–H 1.24 Å, H–Cl 1.44 Å", "log10_prefactor": 10.5}], "(Cp)*": [{"step": "(Cp)* → cyclo[CCHCHCHCH]* + H*", "rev-vdW-DF2": [0.28, 1.22, 1.5, 3.5, 4.9], "r²SCAN+rVV10": [0.3, 1.29, 0.8, 2.9, 4.4], "optB88-vdW": [0.25, 1.32, 0.5, 2.7, 4.2], "RPBE": [0.3, 1.41, -0.5, 1.8, 3.4], "bonds_at_the_saddle": "C–H 1.67 Å", "log10_prefactor": 14.2}]}, "the_precursor_alone": {"about": "One dose and purge of the precursor on the clean face at 400 °C, in rev-vdW-DF2's simulation.", "gases_given_off_less_taken_up_per_nm2": {"ZrCpCl3(g)": -3.0, "H2(g)": 2.9, "ZrCl4(g)": 2.1, "AlCp(g)": 0.24, "AlCl(g)": 0.22, "C2H2(g)": 0.17, "AlCl3(g)": 0.08}, "left_on_each_nm2": {"CCHCHCC*": 0.76, "cyclo[CCCHCHCH]*": 0.72, "C*": 0.71, "Zr(cyclo[CCHCHCHCH])*": 0.54, "C2*": 0.4, "Zr(Cp)*": 0.3}, "one_of_its_routes": "ZrCpCl3(g) → 1/4 Zr(Cp)* + 3/4 ZrCl4(g) + 3/4 cyclo[CCCHCHCH]* + 3/4 H2(g)", "steps": [{"step": "ZrCpCl3(g) → ZrCpCl3*", "values": "as above"}, {"step": "ZrCpCl3* → ZrCpCl2* + Cl*", "times": "1/4", "values": "as above"}, {"step": "ZrCpCl3* → Zr(cyclo[CCHCHCHCH])Cl3* + H*", "times": "3/4", "note": "In DFT further bonds parted beyond its top.", "rev-vdW-DF2": [-0.26, 0.88, 4.7, 6.0, 7.0], "r²SCAN+rVV10": [-0.29, 0.9, 4.4, 5.8, 6.8], "optB88-vdW": [-0.23, 0.94, 4.1, 5.5, 6.6], "RPBE": [-0.05, 1.04, 3.0, 4.6, 5.8], "bonds_at_the_saddle": "C–H 1.49 Å", "log10_prefactor": 13.8}, {"step": "Zr(cyclo[CCHCHCHCH])Cl3* → ZrCl3* + cyclo[CCHCHCHCH]*", "times": "3/4", "rev-vdW-DF2": [1.02, 1.48, -1.0, 1.7, 3.6], "r²SCAN+rVV10": [1.18, 1.65, -2.8, 0.3, 2.4], "optB88-vdW": [0.98, 1.39, 0.0, 2.6, 4.4], "RPBE": [0.67, 1.13, 2.7, 4.8, 6.3], "bonds_at_the_saddle": "Zr–C 4.09 Å", "log10_prefactor": 14.7}, {"step": "ZrCpCl2* → ZrCpCl* + Cl*", "times": "1/4", "values": "as above"}, {"step": "ZrCpCl* → Zr(Cp)* + Cl*", "times": "1/4", "rev-vdW-DF2": [-0.09, 0.53, 7.4, 8.4, 9.1], "r²SCAN+rVV10": [-0.06, 0.61, 6.6, 7.7, 8.5], "optB88-vdW": [-0.09, 0.52, 7.5, 8.5, 9.2], "RPBE": [-0.23, 0.46, 8.2, 9.0, 9.6], "bonds_at_the_saddle": "Zr–Cl 3.46 Å", "log10_prefactor": 13.0}, {"step": "cyclo[CCHCHCHCH]* → cyclo[CCCHCHCH]* + H*", "times": "3/4", "rev-vdW-DF2": [-0.02, 0.97, 3.9, 5.4, 6.5], "r²SCAN+rVV10": [-0.03, 0.94, 4.2, 5.6, 6.7], "optB88-vdW": [0.04, 1.06, 2.9, 4.6, 5.8], "RPBE": [0.32, 1.26, 0.8, 2.8, 4.3], "bonds_at_the_saddle": "C–H 1.59 Å", "log10_prefactor": 14.0}, {"step": "ZrCl3* + Cl* → ZrCl4*", "times": "3/4", "rev-vdW-DF2": [-0.47, 0.5, 7.4, 8.4, 9.0], "r²SCAN+rVV10": [-0.55, 0.57, 6.6, 7.7, 8.5], "optB88-vdW": [-0.49, 0.46, 7.9, 8.7, 9.3], "RPBE": [-0.35, 0.46, 7.9, 8.7, 9.3], "bonds_at_the_saddle": "Zr–Cl 5.70 Å", "log10_prefactor": 12.8}, {"step": "ZrCl4* → ZrCl4(g)", "times": "3/4", "rev-vdW-DF2": [2.44, 2.44, -7.7, -3.3, -0.3], "r²SCAN+rVV10": [2.6, 2.6, -9.4, -4.8, -1.6], "optB88-vdW": [2.44, 2.44, -7.7, -3.3, -0.3], "RPBE": [1.11, 1.11, 6.5, 8.4, 9.7], "log10_prefactor": 18.1}, {"step": "2 H* → H2*", "times": "3/4", "note": "Its top is the highest of several saddles.", "rev-vdW-DF2": [0.5, 1.0, 2.9, 4.7, 6.0], "r²SCAN+rVV10": [0.6, 1.1, 1.8, 3.8, 5.2], "optB88-vdW": [0.48, 1.07, 2.1, 4.1, 5.5], "RPBE": [0.38, 1.03, 2.6, 4.5, 5.8], "bonds_at_the_saddle": "H–H 1.08 Å", "log10_prefactor": 13.5}, {"step": "H2* → H2(g)", "times": "3/4", "values": "as above"}]}, "by_thermodynamics": {"about": "Each reactant's most favourable overall reaction by itself or with the film, whatever its rate, among the calculated solids and this network's gases, by rev-vdW-DF2's free energy at 300 °C.", "ZrCpCl3": {"reaction": "19/13 ZrAl3(s) + ZrCpCl3(g) → 11/13 Al4C3(s) + AlCl3(s) + 32/13 ZrC(s) + 5/2 H2(g)", "electronic energy, and free energy at 200, 300 and 400 °C with each gas at 1 bar, in eV": {"rev-vdW-DF2": [-2.57, -3.41, -3.46, -3.52], "r²SCAN+rVV10": [-2.83, -3.67, -3.71, -3.77], "optB88-vdW": [-3.34, -4.19, -4.23, -4.29], "RPBE": [0.41, -0.43, -0.48, -0.54]}, "agreement": "The functionals agree on the sign at 300 °C, where they differ by up to 3.75 eV, or 126% of its mean size."}, "AlI3": "none", "H2": "none"}, "decomposition_in_the_gas": {"method": "Single points in Gaussian bases in our DFT code, on PBE0-D3(BJ) structures, for the single steps that a search with the learned potential OrbMol-v2 found likeliest. Saddles have transition-state theory's rates, and bonds that break without one a ceiling, from rejoining at every collision. The rates are for 10 Pa of the vapour in 100 Pa of N2, and are forward ones alone, so less is lost where the products rejoin. Surfaces, chains and routes of several steps aren't counted, and can be far faster. Against 5 measured rates of silanes' and aluminium alkyls' eliminations at high pressure, the rates were off by a mean factor of 18.1 in ωB97M-V, 19.8 in PBE0-D3(BJ) and 86.0 in r²SCAN-D4. As free-energy barriers, in ωB97M-V, 8 differences between them of over 0.2 eV (0.68 on average) were 29% off, and 100% had the right sign. So ωB97M-V missed our pass mark (tenfold, with differences under 50% off and 85% right in sign). No transition metal's rate was checked, nor the slowing at low pressure. These rates aren't in the simulation.", "ZrCpCl3": {"fastest_at_400_°C": "ZrCpCl3 → ZrCl3 + Cp", "log10 of a ceiling on the calculated channels' forward rate per second at 200, 300 and 400 °C": {"ωB97M-V": [-26.3, -18.4, -12.9], "PBE0-D3(BJ)": [-25.7, -17.9, -12.4], "r²SCAN-D4": [-24.3, -16.7, -11.4], "ωB97M(2)": [-27.6, -19.5, -13.8], "CCSD(T)": [-27.1, -19.1, -13.4]}}, "AlI3": {"fastest_at_400_°C": "AlI3 → AlI2 + I", "log10 of a ceiling on the calculated channels' forward rate per second at 200, 300 and 400 °C": {"ωB97M-V": [-21.0, -15.3, -11.3], "PBE0-D3(BJ)": [-20.9, -15.2, -11.2], "r²SCAN-D4": [-20.4, -14.8, -10.9], "ωB97M(2)": [-22.0, -16.1, -12.0], "CCSD(T)": [-21.9, -16.1, -12.0]}, "notes_on_the_results": {"doubts": ["The splitting of Al2I6 isn't counted as decomposition. In ωB97M-V, 14.1% of the formula units in 10 Pa are single AlI3 at 100 °C, and 100% at 400 °C. The total lacks their reactions with each other, and the oligomers' own channels."]}}, "H2": {"fastest_at_400_°C": "H2 → 2 H", "log10 of a ceiling on the calculated channels' forward rate per second at 200, 300 and 400 °C": {"ωB97M-V": [-39.8, -31.6, -25.8], "PBE0-D3(BJ)": [-38.0, -30.1, -24.5], "r²SCAN-D4": [-39.4, -31.3, -25.6], "ωB97M(2)": [-39.8, -31.6, -25.8], "CCSD(T)": [-40.2, -31.9, -26.1]}}}}, "simulated_growth": {"about": "Simulated every 25 °C. Growth is the metal's atoms a nm² in the last cycle, and counts from 0.15. It's unlimited, as in chemical vapour deposition, if it's over 30 or if a dose of the precursor by itself still deposits over a quarter as much after 200 to 1,900 s of it, on the shared steps, which lack any traps or routes that this cycle's add. That deposit may then still be changing, by tenfold or more. What one reactant deposits otherwise is named at about that share, and etching is a net loss of the metal. Such rates assume an endless supply of gas. Self-limited growth needn't be saturated, since the cycle may clear the residues that stop a reactant by itself. A window is where growth is self-limited, the metal's share of the deposit is within 9 at.% of the film's, the precursor doesn't go on depositing with its residues, and no foreign solid is named. One is named only if it's favoured at the end of every dose (in unlimited growth, of the precursor's), among the elements and the incomplete set of compounds, nearly all binary, that were calculated. The face also has to hold over one atom a nm² of each of its foreign elements, even if only in whole ligands, so a solid may be favoured within a window too. Of several, the one that gains most for each of its atoms is named, though another may be more stable. All four functionals put every checked deposition from a halide, a carbonyl or RuO4 too far uphill, by about half of its enthalpy's mean size, so a lack of growth, or etching, may be false even where they agree.", "doubt": "The precursor's carbon has no sink in the model's main runs, so any that stays shuts the face, and limits the growth by assumption. A lack of deposition by the precursor alone, or a window's upper end, is therefore no sign that it's stable. In the other limit, if its carbon can also become graphite with no barrier, which may be too easy, the precursor alone first goes on depositing at 450 °C in rev-vdW-DF2. Only bare C atoms and chains become graphite, so any other fragments can jam the face, and delay that by over 100 K. In rev-vdW-DF2 at 350 to 400 °C a dose converts or removes nearly all of the main solid in the one layer within reach, so with a deeper reach it might go on. Near or below the simulated amounts of I*, DFT's layers rebuild the face or react, so their saturation is unsure, and a real face may go on reacting.", "rev-vdW-DF2": {"outcomes": {"50 to 100 °C": "no growth of ZrAl3, with solid ZrI3 favoured", "125 to 275 °C": "no growth of ZrAl3, with solid ZrC favoured", "300 to 325 °C": "etching, with solid ZrC favoured", "350 to 475 °C": "etching, with solid C favoured; a dose converts or removes nearly all of the main solid within reach, so the amounts may depend on that assumed depth", "500 to 525 °C": "etching, with solid ZrC favoured; a dose converts or removes nearly all of the main solid within reach, so the amounts may depend on that assumed depth", "550 to 650 °C": "etching; a dose converts or removes nearly all of the main solid within reach, so the amounts may depend on that assumed depth"}, "°C": [100, 150, 200, 250, 300, 350, 400], "Zr in a cycle": [0, 0, -0.0064, -0.029, -0.4, -3.8, -3.8], "Al in a cycle": [-0.011, -0.0056, -0.0092, -0.088, -1.2, -11, -11], "Zr from the precursor alone, with no sink for its carbon": [0, 0, 0, 0, 0, 0, 0], "Zr from the precursor alone, if its residues can form solids, and its carbon graphite, with no barrier": [0, 0, 0, 0, 0, 0.0063, 0.038], "still_changing_in_the_last_cycle": "275 °C", "where_the_film_loses_almost_only_Al,_which_can't_last": "75 to 150 °C", "C left in broken ligands by its first dose": [0.019, 0.49, 2.1, 5.7, 9.6, 11, 12], "at_275_°C_where_the_cycles_give_no_growth": {"left_on_each_nm2": {"I*": 4.1, "Zr(Cp)*": 2.4, "Al*": 0.068, "Zr(cyclo[CCHCHCHCH])*": 0.055}}}, "r²SCAN+rVV10": {"outcomes": {"50 to 75 °C": "no growth of ZrAl3, with solid ZrI3 favoured", "100 to 125 °C": "no growth of ZrAl3", "150 to 375 °C": "no growth of ZrAl3, with solid ZrC favoured", "400 to 450 °C": "etching, with solid ZrC favoured", "475 °C": "etching, with solid ZrC favoured; a dose converts or removes nearly all of the main solid within reach, so the amounts may depend on that assumed depth", "500 to 550 °C": "etching, with solid C favoured; a dose converts or removes nearly all of the main solid within reach, so the amounts may depend on that assumed depth", "575 °C": "etching, with solid ZrC favoured; a dose converts or removes nearly all of the main solid within reach, so the amounts may depend on that assumed depth", "600 to 650 °C": "etching; a dose converts or removes nearly all of the main solid within reach, so the amounts may depend on that assumed depth"}, "°C": [100, 150, 200, 250, 300, 350, 400], "Zr in a cycle": [0, 0, 0, -0.0057, -0.026, -0.053, -0.21], "Al in a cycle": [-0.0076, -0.011, -0.0086, -0.014, -0.077, -0.16, -0.62], "Zr from the precursor alone, with no sink for its carbon": [0, 0, 0, 0, 0, 0, 0], "Zr from the precursor alone, if its residues can form solids, and its carbon graphite, with no barrier": [0, 0, 0, 0, 0.014, 0, 0.0064], "still_changing_in_the_last_cycle": "250 and 325 °C", "where_the_film_loses_almost_only_Al,_which_can't_last": "100 to 200 °C", "C left in broken ligands by its first dose": [0, 0.11, 0.99, 2.4, 4.3, 8.9, 11], "at_375_°C_where_the_cycles_give_no_growth": {"left_on_each_nm2": {"I*": 3.0, "Zr(Cp)*": 2.2, "Zr(cyclo[CCHCHCHCH])*": 0.57, "Al*": 0.17}}}, "optB88-vdW": {"outcomes": {"50 to 75 °C": "no growth of ZrAl3, with solid ZrI3 favoured", "100 to 225 °C": "no growth of ZrAl3, with solid ZrC favoured", "250 to 300 °C": "etching, with solid ZrC favoured", "325 to 500 °C": "etching, with solid C favoured; a dose converts or removes nearly all of the main solid within reach, so the amounts may depend on that assumed depth", "525 °C": "etching, with solid ZrC favoured; a dose converts or removes nearly all of the main solid within reach, so the amounts may depend on that assumed depth", "550 °C": "etching, with solid C favoured; a dose converts or removes nearly all of the main solid within reach, so the amounts may depend on that assumed depth", "575 to 650 °C": "etching; a dose converts or removes nearly all of the main solid within reach, so the amounts may depend on that assumed depth"}, "°C": [100, 150, 200, 250, 300, 350, 400], "Zr in a cycle": [0, -0.0076, -0.018, -0.19, -2.0, -3.8, -3.8], "Al in a cycle": [-0.016, -0.023, -0.049, -0.56, -5.9, -11, -11], "Zr from the precursor alone, with no sink for its carbon": [0, 0, 0, 0, 0, 0, 0], "Zr from the precursor alone, if its residues can form solids, and its carbon graphite, with no barrier": [0, 0, 0, 0, 0, 0, 0.034], "still_changing_in_the_last_cycle": "75 °C", "where_the_film_loses_almost_only_Al,_which_can't_last": "50 °C", "C left in broken ligands by its first dose": [0.0056, 0.2, 1.1, 4.4, 8.4, 9.5, 9.3], "at_225_°C_where_the_cycles_give_no_growth": {"left_on_each_nm2": {"I*": 4.0, "cyclo[CCCHCHCH]*": 1.6, "Zr(Cp)*": 0.84, "CH2*": 0.17}}}, "RPBE": {"outcomes": {"50 to 175 °C": "no growth of ZrAl3", "200 to 225 °C": "no growth of ZrAl3, with solid ZrC favoured", "250 to 275 °C": "etching, with solid ZrC favoured", "300 to 425 °C": "etching, with solid C favoured; a dose converts or removes nearly all of the main solid within reach, so the amounts may depend on that assumed depth", "450 to 500 °C": "etching, with solid ZrC favoured; a dose converts or removes nearly all of the main solid within reach, so the amounts may depend on that assumed depth", "525 to 650 °C": "etching; a dose converts or removes nearly all of the main solid within reach, so the amounts may depend on that assumed depth"}, "°C": [100, 150, 200, 250, 300, 350, 400], "Zr in a cycle": [0, 0, -0.018, -0.43, -3.8, -3.8, -3.8], "Al in a cycle": [-0.0066, -0.0059, -0.053, -1.3, -11, -11, -11], "Zr from the precursor alone, with no sink for its carbon": [0, 0, 0, 0, 0, 0, 0.0052], "Zr from the precursor alone, if its residues can form solids, and its carbon graphite, with no barrier": [0, 0, 0, 0, 0, 0, 0.0059], "where_the_film_loses_almost_only_Al,_which_can't_last": "100 to 125 °C", "C left in broken ligands by its first dose": [0, 0, 0, 0, 0, 0.028, 0.19], "at_225_°C_where_the_cycles_give_no_growth": {"left_on_each_nm2": {"I*": 2.0, "Zr(Cp)*": 1.4}}}, "rev-vdW-DF2, if every adsorbate crowds every other": {"50 °C": "no growth of ZrAl3, with solid ZrI3 favoured", "75 °C": "no growth of ZrAl3", "100 to 275 °C": "no growth of ZrAl3, with solid ZrC favoured", "300 to 325 °C": "etching, with solid ZrC favoured", "350 °C": "etching, with solid ZrC favoured; a dose converts or removes nearly all of the main solid within reach, so the amounts may depend on that assumed depth", "375 to 425 °C": "etching, with solid C favoured; a dose converts or removes nearly all of the main solid within reach, so the amounts may depend on that assumed depth", "450 to 475 °C": "etching, with solid ZrC favoured; a dose converts or removes nearly all of the main solid within reach, so the amounts may depend on that assumed depth", "500 to 525 °C": "etching, with solid ZrC favoured; a dose converts or removes nearly all of the main solid within reach, so the amounts may depend on that assumed depth; the precursor by itself deposits more if its residues can form ZrC", "550 to 650 °C": "etching; a dose converts or removes nearly all of the main solid within reach, so the amounts may depend on that assumed depth; the precursor by itself deposits more if its residues can form ZrC"}, "rev-vdW-DF2, if a metal atom can join or leave the film with one halogen, as at a kink": {"50 to 100 °C": "no growth of ZrAl3", "125 to 150 °C": "no growth of ZrAl3, with solid ZrC favoured", "175 to 225 °C": "no growth of ZrAl3, with solid C favoured", "250 °C": "etching, with solid ZrC favoured", "275 °C": "etching, with solid C favoured", "300 to 525 °C": "etching, with solid C favoured; a dose converts or removes nearly all of the main solid within reach, so the amounts may depend on that assumed depth", "550 to 650 °C": "etching; a dose converts or removes nearly all of the main solid within reach, so the amounts may depend on that assumed depth"}}, "one_simulated_cycle": {"about": "Cycle 21 of rev-vdW-DF2's simulation at 400 °C, on each nm². Only the largest amounts are given.", "doses": [{"dose": "ZrCpCl3", "gases_given_off_less_taken_up": {"AlI(g)": 0.41, "AlI3(g)": 0.3, "ZrI4(g)": 0.3, "ZrCpCl3(g)": -0.25, "AlCp(g)": 0.24, "H2(g)": 0.17, "ZrCl4(g)": 0.16}, "left_after_its_purge": {"I*": 2.0, "Zr(cyclo[CCHCHCHCH])*": 2.0, "Zr(Cp)*": 0.75, "Al*": 0.097}, "change_in_solids": {"ZrAl3(s)": -0.72, "ZrAl2(s)": 0.44, "Zr2Al3(s)": 0.033}}, {"dose": "AlI3", "gases_given_off_less_taken_up": {"AlI(g)": 25, "AlI3(g)": -15, "ZrI4(g)": 3.5, "I2(g)": 0.62, "AlHI2(g)": 0.46, "I(g)": 0.095, "H2(g)": 0.027}, "left_after_its_purge": {"I*": 5.8, "Zr(cyclo[CCHCHCHCH])*": 2.5, "Zr(Cp)*": 0.26, "C*": 0.074}, "change_in_solids": {"ZrAl3(s)": -3.0, "ZrAl2(s)": -0.44, "Zr2Al3(s)": -0.033}}, {"dose": "H2", "gases_given_off_less_taken_up": {"HI(g)": 0.98, "H2(g)": -0.92, "I2(g)": 0.085, "C2H2(g)": 0.04, "I(g)": 0.03}, "left_after_its_purge": {"I*": 4.7, "Zr(cyclo[CCHCHCHCH])*": 1.7, "Zr(Cp)*": 1.0}, "change_in_solids": {}}]}, "simulated_window_up_to_400_°C": {"rev-vdW-DF2": "none", "r²SCAN+rVV10": "none", "optB88-vdW": "none", "RPBE": "none", "agreement": "No functional has one.", "rev-vdW-DF2, if every adsorbate crowds every other": "none", "rev-vdW-DF2, if the steps whose tops weren't found have no barrier": "none", "rev-vdW-DF2, if a metal atom can join or leave the film with one halogen, as at a kink": "none"}}